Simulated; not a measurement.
{"formula": "KLiO", "space_group": "Cmce", "property": "refractive index and optical absorption", "method": {"name": "r²SCAN by independent particles, moved to HSE06's gap, without excitons, local fields, phonons or spin–orbit coupling", "program": "dft", "known_error": "In our tests on 54 crystals with direct gaps over 1.2 eV, it missed the refractive index measured below the gap by 3% on average, while Abbe numbers were about a quarter too high, and absorption near the edge was often only half the measured."}, "notes": ["The onsets rest on HSE06's gap, which is too narrow in such oxides, and leave out excitons, which lower a real edge and so take back some of that error: little of it in MgO, and more than all of it in cubic Li₂O.", "The remaining notes are on the crystal's structure and ground state.", "The gap in r²SCAN is typically 20 to 30% too narrow, by our tests."], "values": {"refractive_index_at_long_wavelengths": 1.66, "electronic_permittivity": 2.76, "refractive_index_at_589_nm": 1.69, "refractive_index_at_589_nm_by_polarisation": {"along a": 1.78, "along b": 1.65, "along c": 1.64}, "birefringence_at_long_wavelengths": 0.121, "birefringence_at_589_nm": 0.135, "abbe_number": 30, "onset_of_direct_absorption_at_1_per_μm_eV": 4.17, "onset_above_band_gap_eV": 0.04, "onset_of_direct_absorption_at_10_per_μm_eV": 5.35, "direct_absorption_at_589_nm_per_μm": 0, "efficiency_of_an_ideal_solar_cell_0.5_μm_thick_by_direct_absorption_percent": 0.0}, "structure": {"cell": {"a": 8.586, "b": 6.357, "c": 6.392}, "sites": [["K", "8d", 0.1771, 0, 0], ["Li", "8f", 0, 0.1249, 0.3739], ["O", "8f", 0, 0.1699, 0.6668]], "relaxed_in": "r²SCAN", "starting_structure": "a calculated one from the Materials Project"}, "ground_state": {"method": "r²SCAN", "program": "dft", "energy_above_hull_meV_per_atom": 8, "magnetic_order": "none"}, "notes_on_the_results": {"notes": ["Every transition is moved up by 0.88 eV, which makes the least direct gap 4.12 eV, as in HSE06. That is also its band gap.", "The transition across r²SCAN's least direct gap, at Γ, is allowed: its Kane energy 2|p|²/m is 1.48 eV, as a mean over polarisations (0.00 along a, 2.3 along b and 2.1 along c). That is summed over the 2 transitions within about 0.03 eV of the lowest.", "Some polarisation reaches 1 per μm at 4.14 eV, and at 5.01 eV all of them do, a spread of 0.86 eV. By axis, it is first reached at 5.01 eV along a, 4.15 eV along b and 4.14 eV along c.", "Up to 11 eV, the mean ε₂, smoothed, has peaks of 3.7 at 6.8 eV and 2.9 at 9.1 eV."]}, "run_times": {"this_property": ["HSE06 single point with band energies (12 atoms, 32 k-points, bands at 1 k-point): 14 s on 16 vCPUs (AMD EPYC).", "r²SCAN single point with independent-particle optics, 2 runs (12 atoms, 108 k-points): 9 s (1 k-point for the optics, 20 empty bands) and 73 s (38 empty bands) on 4 vCPUs (AMD EPYC).", "Together these used 9.2 vCPU-minutes."]}}